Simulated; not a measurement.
{"formula": "Mo4FeB3", "space_group": "I4/mcm", "property": "relaxed structure and formation energy", "method": {"name": "r²SCAN", "program": "dft", "known_error": "On magnetic metals in our tests, it missed measured formation enthalpies by 0.08 eV per atom and volumes by 2% on average. Its competing phases and elements may have used any of our builds. Put on one zero, their energies agreed within 0.13 meV per atom in nine of ten, but about one magnetic run in fifty ended in another state."}, "notes": ["A learned potential took the relaxation's first steps, and DFT finished it. No distortion of lower symmetry was looked for, except any that an order of spins or orbitals brings, so the crystal may be unstable against one.", "The hull is built from a list of measured and predicted phases of these elements, in the same method. Most of those were relaxed by a learned potential and then loosely by DFT, which in a few left the potential's cell as it was.", "In our tests the cohesive energies of 22 transition metals missed by 0.4 eV per atom on average, and a compound carries its elements' errors in proportion.", "The states at the Fermi level are averaged over about 0.1 eV.", "A label such as B1 counts that element's sites, in the structure's order.", "The formation energy is relative to bcc Mo, ferromagnetic bcc Fe and α-rhombohedral B.", "Our list of phases has no other structure of this formula, so none was compared.", "r²SCAN puts the magnetic metals Cr, Fe and Co too low in energy beside many of their compounds, so one that has been made can seem unstable, most of all where that element is among its competing phases. In our tests, the formation energies of CoSb, Co₂P, Zr₂Co, HfCo₂, FeGe, FeSi and Cr₃Si lay about 0.1 to 0.2 eV per atom above measured ones, but those of Pt's alloys with Cr or Fe (CrPt₃, FePt, FePt₃ and Fe₃Pt) lay about as far below.", "A non-collinear magnetic order, of which none was calculated, may be lower.", "r²SCAN can give a metal moments that are too large, or that the real one lacks, and can choose the wrong order."], "structure": {"cell": {"a": 5.698, "c": 10.97}, "sites": [["Mo", "16l", 0.1736, 0.6736, 0.144], ["Fe", "4c", 0, 0, 0], ["B", "4a", 0, 0, 0.25], ["B", "8h", 0.3829, 0.8829, 0]], "relaxed_in": "r²SCAN", "before_relaxation": {"source": "a calculated one, made by putting other elements into a structure from the Materials Project or the Crystallography Open Database and relaxing it with the learned potential PET-OMat", "space_group": "I4/mcm", "cell": {"a": 5.683, "c": 11.04}, "sites": [["Mo", "16l", 0.1733, 0.6733, 0.1445], ["Fe", "4c", 0, 0, 0], ["B", "4a", 0, 0, 0.25], ["B", "8h", 0.3807, 0.8807, 0]]}}, "values": {"formation_energy_eV_per_atom": -0.389, "energy_above_hull_meV_per_atom": 24, "cohesive_energy_eV_per_atom": 6.11, "band_gap_eV": 0.0, "states_at_fermi_level_per_eV_per_atom": 0.47, "unenhanced_sommerfeld_coefficient_mJ_per_K2_per_mol_of_atoms": 1.1, "density_g_per_cm3": 8.8, "volume_Å3_per_atom": 11.13, "magnetic_order": "antiferromagnetic", "kind_of_order_is_decided_in_this_method": true, "net_moment_μB_per_formula_unit": 0.0, "dimensions_of_bonding": 3, "is_polar": false, "nearest_neighbours_Å": {"B–B": 1.89, "Fe–B": 2.28, "Mo–B": 2.31}, "neighbours": {"Mo": "5 B (3 at 2.31 and 2 at 2.41 Å), 9 Mo at 2.63 to 3.16 Å and 2 Fe at 2.63 Å", "Fe": "6 B (4 at 2.28 and 2 at 2.74 Å) and 8 Mo at 2.63 Å [FeB₆ octahedron, uneven bonds]", "B1": "8 Mo at 2.41 Å and 2 Fe at 2.74 Å", "B2": "1 B at 1.89 Å, 2 Fe at 2.28 Å and 6 Mo at 2.31 Å"}, "lowest_mixture_of_other_formulas": [{"formula": "Mo2FeB2", "space_group": "P4/mbm", "share_of_atoms": 0.625, "formation_energy_eV_per_atom": -0.451, "structure_is_from": "the Materials Project"}, {"formula": "MoB", "space_group": "I4_1/amd", "share_of_atoms": 0.25, "formation_energy_eV_per_atom": -0.525, "structure_is_from": "the Materials Project"}, {"formula": "Mo", "share_of_atoms": 0.125}], "energy_above_that_mixture_meV_per_atom": 24}, "run_times": {"relaxation_and_ground_state": ["The learned potential PET-OMat, first guess at the structure, which DFT may not use (16 atoms): 11 s on 4 vCPUs (AMD EPYC).", "r²SCAN single point, 5 runs (16 atoms): from 11 s (75 k-points, spin-polarised) to 21 s (256 k-points, spin-polarised, light settings) on 4 vCPUs (AMD EPYC), summing to 78 s.", "r²SCAN single point, 14 runs (spin-polarised): from 8 s (16 atoms, 245 k-points, light settings) to 40 s (32 atoms, 288 k-points) on 16 vCPUs (AMD EPYC), summing to 4.8 min.", "r²SCAN relaxation, 2 runs (spin-polarised): 15 s (16 atoms, 245 k-points, 7 steps) and 38 s (32 atoms, 128 k-points, 5 steps) on 16 vCPUs (AMD EPYC).", "r²SCAN single point with band energies (32 atoms, 288 k-points, bands at 108 k-points, spin-polarised): 68 s on 16 vCPUs (AMD EPYC).", "Together these used 1.9 vCPU-hours."]}}